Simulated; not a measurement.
{"what": "The least recoil energy that knocks O off a surface, as in sputtering and in the ion step of plasma atomic layer etching", "surface": "bare Al(111), then modified (added O: 1 in the cell, or 1.2 per nm²)", "kick": "It's given to the O atom, along the outward normal.", "series": "Other records change the material, its ending, the modifier, its coverage, the kicked atoms or the angle.", "method": "Born–Oppenheimer molecular dynamics in plane-wave PAW DFT, with r²SCAN in VASP, a cutoff of 400 eV and no dipole correction. It has a shifted 2×2 mesh, Gaussian smearing of 0.2 eV, whose free energy it follows, and the PAW files Al and O.", "search": "The kicked atoms are given one common velocity, and the rest start still, at 0 K. Velocity Verlet moves them on VASP's forces, with no thermostat and a time step that keeps each move under about 0.1 Å. As bonds stretch, the electrons are solved again from spin-polarised starts, and a lower state is taken. A trial near the threshold then goes back to about where that state became the lower. The energy that it still gains is added to the outward motion of the kicked atoms and their ligands. A trial ends once the leading atom has turned back, or has come clear, with whatever it carries, by 2.5 Å more than the covalent radii's sum and at least 4 Å, or by 0.8 Å less once it's over the whole slab and pulled by under 0.2 eV/Å. One that does neither in 1.6 ps or 700 steps, or that nears the slab's next image, counts as not leaving. One that is clear counts as leaving if it has energy to spare. That is its kinetic energy along the normal, less the binding that remains and the numerical drift of the total energy, of which a hot molecule, or one with atoms that weren't kicked, is charged only its rise's share. The binding comes from the slab and the fragment calculated apart, each neutral and as it stands. Kicks are tried until one that takes it off and one that doesn't lie within 6%. That assumes that a stronger kick never does less, which can fail where the atom runs into others or can take them with it. Where that seemed likely, a weaker kick was tried too.", "limits": "This is one site and one direction, and counts only the first flight. What leaves is taken to be neutral, and the electrons stay in their lowest state that was found. Their total spin is free to change, which a real flight may be too quick for, and would then cost more. There are no vibrations, which would spread the threshold, and no spin–orbit coupling, which would lower it for a heavy open-shell atom. It isn't the ion energy at which sputtering begins, since an ion passes on only part of its energy, and that has to be turned outwards.", "check_against_measurements": "Three thresholds in r²SCAN were checked against electron-beam damage. A threshold's largest part is the energy to free an atom, which was checked by 24 elements' cohesive energies, without zero-point or spin–orbit terms. In r²SCAN those are a mean of 0.36 eV (6%) off, and the differences between elements 0.51 eV (25%), of which 94% have the right sign. The three thresholds meet the marks that were set beforehand, but those differences miss theirs, of 20%, so a comparison between elemental solids is rough. Its bonds to other elements weren't checked.", "slab": "Al₆₀O, over 83 Å². The slab was cut from the bulk crystal, with 5 atomic layers. The lowest 2 are held at the bulk's places. The modified layer is the lowest, in r²SCAN+rVV10 in our DFT code, of those that learned potentials proposed after 6,406 trial structures. A plasma leaves a layer that is less ordered, and often thicker. Its lattice is r²SCAN+rVV10's, from our DFT code. Its free atoms were relaxed in r²SCAN in VASP, to a largest force of 0.04 eV/Å.", "threshold_in_r²SCAN": {"eV": 8.26, "between_eV": [8.041, 8.483], "found": "as the middle of those two kicks, to within 2.7%", "the_O_leaves_just_above_it_as": "O", "ratio_to_the_frozen_removal_energy": 1.12}, "the_kicked_atoms": {"about": "In r²SCAN, before the kick. Bonds are judged by distance, up to 1.25 times the covalent radii's sum, but none is counted between a compound's cations, and only one for an H on a non-metal. Bader's charges scatter by about 0.1 e between like atoms.", "kicked_mass_Da": 16.0, "depth_of_the_O_under_the_highest_atom_Å": 0.0, "bonds_to_the_rest_Å": {"O–Al": [1.84, 1.84, 1.84]}, "Bader_charges_e": {"the_kicked_O": -1.77, "mean_of_the_atoms_that_hold_it": {"Al": 0.69}}}, "frozen_removal_energy": {"about": "The energy to take the kicked atoms far away with every atom frozen, theirs and the slab's, as single points on the r²SCAN structure. The slab and the free atoms are each neutral, and each the lowest that a few starting spins led to. The other methods start from r²SCAN's electronic states, and only rVV10 has long-range dispersion. Nothing relaxes, so it's more than a desorption energy.", "eV": {"r²SCAN": 7.41, "r²SCAN+rVV10": 7.47, "PBEsol": 7.76, "RPBE": 6.83}, "the_methods": "agree that it costs energy", "spread_eV": 0.93, "spread_%_of_r²SCAN's": 12.6, "moments_in_r²SCAN_μB": {"free O": 2, "the slab that is left": 0.0}}, "trials_in_r²SCAN": [{"kick_eV": 8.041, "outcome": "the O turned back", "after_fs": 114, "steps_calculated": 55, "highest_rise_Å": 2.99, "gained_by_changes_of_spin_state_eV": 0.01, "drift_of_the_total_energy_%_of_the_kick": -0.7}, {"kick_eV": 8.483, "outcome": "O leaves", "after_fs": 102, "steps_calculated": 53, "highest_rise_Å": 3.87, "kinetic_energy_along_the_normal_eV": 0.15, "binding_that_remains_eV": 0.29, "spare_eV": 0.09, "gained_by_changes_of_spin_state_eV": 0.02, "drift_of_the_total_energy_%_of_the_kick": -2.7}, {"kick_eV": 10.67, "outcome": "O leaves", "after_fs": 47, "steps_calculated": 42, "highest_rise_Å": 3.57, "kinetic_energy_along_the_normal_eV": 2.86, "binding_that_remains_eV": 0.3, "spare_eV": 2.71, "gained_by_changes_of_spin_state_eV": 0.01, "drift_of_the_total_energy_%_of_the_kick": -1.4}], "the_slowest_flight_that_left": {"about": "In r²SCAN, after the kick of 8.483 eV. The rise, the kinetic energy and the pull are along the normal, for the centre of mass of the kicked atoms with any ligands that hung on them, less any that have broken away. Their moment is that within the PAW spheres, which hold only part of it.", "columns": ["fs", "rise_Å", "kinetic_energy_eV", "the_cell's_potential_energy_eV", "pull_back_eV_per_Å", "moment_μB"], "rows": [[5.44, 0.54, 7.31, 1.16, 4.02, 0.0], [11.65, 1.07, 4.89, 3.46, 4.87, 0.0], [18.12, 1.51, 2.96, 5.18, 3.6, 0.66], [28.45, 2.03, 1.6, 6.38, 1.81, 1.04], [42.29, 2.56, 0.93, 7.06, 0.84, 1.19], [59.67, 3.07, 0.56, 7.46, 0.57, 1.27], [80.67, 3.54, 0.29, 7.68, 0.56, 1.32]], "hardest_pull_eV_per_Å": 4.87, "at_a_rise_of_Å": 1.07, "as_O_comes_clear": {"angle_from_the_normal_deg": 3, "kinetic_energy_of_its_sideways_motion_eV": 0.0, "kinetic_energy_of_the_slab_eV": 0.26, "largest_move_of_an_atom_of_the_slab_Å": 0.57}}, "least_energy_of_a_particle_that_could_give_the_kick": {"about": "By the kinematics of one elastic head-on collision, from the r²SCAN threshold. They hold only for one direct hit from behind the atom, as by an electron that has crossed a thin foil, and aren't thresholds for a plasma's ions.", "an_ion_eV": {"He": 12.9, "Ne": 8.37, "Ar": 10.1, "Kr": 15.3, "Xe": 21.3}, "an_electron_keV": 57.1}, "tests_of_the_method": {"The frozen removal energy in r²SCAN on a shifted 4×4 mesh": {"eV": 7.4, "difference_eV": 0.0, "difference_%": -0.1}}, "structure": {"about": "In Å, with atoms counted from 0.", "cell": [[9.77, 0.0, 0.0], [-4.885, 8.461, 0.0], [0.0, 0.0, 24.1]], "symbols": ["Al", "Al", "Al", "Al", "Al", "Al", "Al", "Al", "Al", "Al", "Al", "Al", "Al", "Al", "Al", "Al", "Al", "Al", "Al", "Al", "Al", "Al", "Al", "Al", "Al", "Al", "Al", "Al", "Al", "Al", "Al", "Al", "Al", "Al", "Al", "Al", "Al", "Al", "Al", "Al", "Al", "Al", "Al", "Al", "Al", "Al", "Al", "Al", "Al", "Al", "Al", "Al", "Al", "Al", "Al", "Al", "Al", "Al", "Al", "Al", "O"], "positions": [[-1.628, 2.82, 2.0], [-1.628, 5.64, 2.0], [-4.071, 7.051, 2.0], [0.814, 1.41, 2.0], [0.814, 4.23, 2.0], [3.256, 0.0, 2.0], [3.256, 2.82, 2.0], [3.256, 5.64, 2.0], [0.814, 7.051, 2.0], [5.699, 1.41, 2.0], [5.699, 4.23, 2.0], [8.141, 0.0, 2.0], [-0.814, 1.41, 4.303], [-0.814, 4.23, 4.303], [-3.256, 5.64, 4.303], [1.628, 0.0, 4.303], [1.628, 2.82, 4.303], [-0.814, 7.051, 4.303], [4.071, 1.41, 4.303], [4.071, 4.23, 4.303], [1.628, 5.64, 4.303], [6.513, 0.0, 4.303], [6.513, 2.82, 4.303], [4.071, 7.051, 4.303], [-0.004, -0.007, 6.683], [0.003, 2.803, 6.685], [-2.448, 4.216, 6.654], [-2.456, 7.041, 6.662], [2.426, 1.405, 6.685], [0.002, 5.624, 6.661], [4.874, -0.012, 6.654], [4.868, 2.814, 6.662], [2.437, 4.223, 6.648], [2.439, 7.045, 6.67], [7.325, 1.394, 6.662], [4.88, 5.635, 6.67], [-4.073, 7.035, 9.029], [0.809, 1.402, 9.035], [-1.643, 2.811, 9.016], [-1.647, 5.634, 9.015], [3.255, -0.017, 9.016], [0.799, 4.219, 9.037], [0.805, 7.037, 9.014], [5.702, 1.39, 9.015], [3.254, 2.802, 9.037], [3.254, 5.638, 9.047], [8.128, -0.009, 9.029], [5.691, 4.216, 9.014], [-3.26, 5.656, 11.39], [1.648, 0.01, 11.386], [-0.815, 1.432, 11.386], [-0.867, 4.236, 11.336], [-0.81, 7.038, 11.382], [1.604, 2.779, 11.428], [1.624, 5.701, 11.424], [6.528, 0.005, 11.39], [4.102, 1.367, 11.336], [4.125, 4.256, 11.423], [4.102, 7.105, 11.355], [6.5, 2.817, 11.382], [2.444, 4.235, 12.175]], "held_atoms": [0, 1, 2, 3, 4, 5, 6, 7, 8, 9, 10, 11, 12, 13, 14, 15, 16, 17, 18, 19, 20, 21, 22, 23], "kicked_atoms": [60], "direction_of_the_kick": [0, 0, 1], "moves_of_over_0.2_Å_by_the_end_of_the_trial_at_8.483_eV": {"Al 41": [0.05, 0.0, 0.23], "Al 44": [-0.02, 0.04, 0.23], "Al 45": [-0.02, -0.04, 0.25], "Al 53": [-0.05, -0.08, 0.51], "Al 54": [-0.06, 0.04, 0.56], "Al 57": [0.07, -0.03, 0.56], "Al 58": [-0.07, -0.12, 0.14], "O 60": [0.03, 0.05, 3.87]}}, "run_times": ["r²SCAN relaxation in VASP (61 atoms): 538 s on 32 vCPUs (AMD EPYC).", "single point in VASP (r²SCAN), 6 runs (60 to 61 atoms): 113 to 405 s each on 32 vCPUs (AMD EPYC).", "single points of a free atom or molecule in VASP, in several spin states (r²SCAN) (1 atoms): 37 s on 16 vCPUs (AMD EPYC).", "a leg of a r²SCAN trajectory in VASP, 3 runs (61 atoms): 6,311 to 7,865 s each on 32 vCPUs (AMD EPYC).", "single points in VASP (r²SCAN, r²SCAN+rVV10, PBEsol, RPBE), 2 runs (60 to 61 atoms): 151 to 164 s each on 32 vCPUs (AMD EPYC, Intel Xeon).", "single points of a free atom or molecule in VASP, in several spin states (r²SCAN, r²SCAN+rVV10, PBEsol, RPBE) (1 atoms): 45 s on 16 vCPUs (AMD EPYC).", "r²SCAN single point in VASP, with Bader's charges by critic2 (61 atoms): 217 s on 32 vCPUs (AMD EPYC)."]}